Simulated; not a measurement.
{"formula": "LiFeF5", "space_group": "C2/c", "property": "electric field gradients and quadrupole couplings", "method": {"name": "r²SCAN+U (U = 2.5 eV on Fe)", "program": "dft", "known_error": "In our tests on 74 crystals, none a known magnet or with a U, 83 quadrupole couplings lay typically 10% from the measured ones, but small ones can be far off, and in four salts with nearly degenerate d orbitals Fe's Mössbauer splittings were mostly 1.6 to 3 times too large."}, "notes": ["The gradients are for atoms at rest. Vzz is the tensor's principal value of largest size. A coupling is the size of eQVzz/h, for the isotope's tabulated quadrupole moment Q (Stone, IAEA, INDC(NDS)-0833, 2021). A site's number counts its element's sites in the structure's order.", "The gradients are those of the magnetic state, whose order, uneven filling of the orbitals or slight distortion can give a site a gradient or an asymmetry that the structure's symmetry forbids. Where it makes a site's atoms differ, the largest is given. An NQR line leaves out the hyperfine field of that order, which would split it.", "The remaining notes are on the crystal's structure and ground state.", "In our tests on five chlorides and bromides, the gap in r²SCAN with a U was up to 1.5 eV too narrow. We have tested no fluoride, whose gap may be several eV too narrow.", "r²SCAN+U can choose the wrong magnetic order, or give one to a crystal that really has none."], "caution": "Some of these results are doubtful; see the notes after them.", "values": {"sites": {"Li": {"Vzz_1e21_V_per_m2": 0.082, "asymmetry": 0.19, "Vzz_axis": "at 90° to its shortest bond (to F)", "isotope": "7Li", "quadrupole_coupling_size_MHz": 0.08, "highest_NQR_line_MHz": 0.04}, "Fe": {"Vzz_1e21_V_per_m2": 0.83, "asymmetry": 0.84}, "F1": {"Vzz_1e21_V_per_m2": 11.0, "asymmetry": 0.57}, "F2": {"Vzz_1e21_V_per_m2": 16.0, "asymmetry": 0.24}, "F3": {"Vzz_1e21_V_per_m2": 16.9, "asymmetry": 0.14}}}, "structure": {"cell": {"a": 8.399, "b": 5.808, "c": 7.575, "beta": 118.56}, "sites": [["Li", "4e", 0, 0.4746, 0.25], ["Fe", "4a", 0, 0, 0], ["F", "4e", 0, 0.1149, 0.25], ["F", "8f", 0.0381, 0.2891, 0.9547], ["F", "8f", 0.2354, 0.048, 0.6378]], "relaxed_in": "r²SCAN+U (U = 2.5 eV on Fe)", "starting_structure": "a calculated one from the Materials Project"}, "ground_state": {"method": "r²SCAN+U", "program": "dft", "energy_above_hull_meV_per_atom": 13, "magnetic_order": "antiferromagnetic"}, "notes_on_the_results": {"notes": ["Where the asymmetry is near 1, Vzz's sign and axis say little.", "The remaining notes are on the crystal's structure and ground state.", "The electrons with a U may settle in several states, and this is the lowest that a search found in this cell."]}, "run_times": {"this_property": ["r²SCAN+U single point with electric field gradients (28 atoms, 120 k-points, spin-polarised): 46 s on 16 vCPUs (Intel Xeon)."]}}